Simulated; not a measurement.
{"formula": "NaCoF3", "space_group": "Pnma", "property": "infrared spectrum", "method": {"name": "r²SCAN+U (U = 2.3 eV on Co), from the harmonic vibrations at Γ and the Born charges, with those charges from Berry phases, and with the electronic permittivity in HSE06", "program": "dft", "known_error": "In our tests of r²SCAN on 200 measured infrared and Raman lines of 41 crystals, half of the frequencies were within 1.6% and nine in ten within 7%, soft ones worst, but no intensity was compared with a measurement; none of those tests was on a magnet."}, "notes": ["In our tests HSE06's electronic permittivity was 5% below the measured one in MnO, and 7 to 25% below PBEsol+U's in four oxides.", "By symmetry, the optical modes are 7Ag + 5B1g + 7B2g + 5B3g, seen in Raman spectra alone; 9B1u + 7B2u + 9B3u, seen in infrared spectra alone; and 8Au, seen in neither.", "Only a few kinds of bond are examined in naming a mode's motion, so it may also stretch others.", "The lines are at their harmonic, transverse frequencies. Stability away from Γ wasn't calculated. Intensities are areas, averaged over directions and for a mole of the formula as it's written. A relative one has the largest as 100, and is null where symmetry forbids the line. Brackets give the direction of the field that is absorbed. Only the main shares of the kinetic energy are given.", "The remaining notes are on the crystal's structure and ground state.", "In our tests on five chlorides and bromides, the gap in r²SCAN with a U was up to 1.5 eV too narrow. We have tested no fluoride, whose gap may be several eV too narrow.", "r²SCAN+U can choose the wrong magnetic order, or give one to a crystal that really has none."], "structure": {"cell": {"a": 5.612, "b": 7.722, "c": 5.406}, "sites": [["Na", "4c", 0.0615, 0.25, 0.4858], ["Co", "4a", 0, 0, 0], ["F", "4c", 0.4549, 0.25, 0.6135], ["F", "8d", 0.1971, 0.5568, 0.6931]], "relaxed_in": "r²SCAN+U (U = 2.3 eV on Co)", "starting_structure": "a measured one from the Crystallography Open Database"}, "values": {"infrared_active_lines": 25, "strongest_line_cm-1": 416, "its_intensity_km_per_mol": 181, "total_intensity_km_per_mol": 1009, "highest_polar_longitudinal_frequency_cm-1": 524, "lines": [{"frequency_cm-1": 75, "symmetry": "Au", "relative_intensity": null, "raman_active": false, "kinetic_energy": "F 48%, Co 35%, Na 17%"}, {"frequency_cm-1": 80, "symmetry": "B2u (∥ b)", "relative_intensity": 19, "raman_active": false, "kinetic_energy": "F 54%, Co 29%, Na 17%"}, {"frequency_cm-1": 103, "symmetry": "Ag", "relative_intensity": null, "raman_active": true, "kinetic_energy": "F 85%"}, {"frequency_cm-1": 114, "symmetry": "B1g", "relative_intensity": null, "raman_active": true, "kinetic_energy": "F 93%"}, {"frequency_cm-1": 117, "symmetry": "B3g", "relative_intensity": null, "raman_active": true, "kinetic_energy": "Na 52%, F 48%"}, {"frequency_cm-1": 125, "symmetry": "B3u (∥ a)", "relative_intensity": 8, "raman_active": false, "kinetic_energy": "Na 41%, F 36%, Co 24%"}, {"frequency_cm-1": 132, "symmetry": "B1u (∥ c)", "relative_intensity": 0, "raman_active": false, "kinetic_energy": "Na 36%, F 35%, Co 29%"}, {"frequency_cm-1": 132, "symmetry": "Au", "relative_intensity": null, "raman_active": false, "kinetic_energy": "Co 80%, F 18%"}, {"frequency_cm-1": 139, "symmetry": "B2u (∥ b)", "relative_intensity": 21, "raman_active": false, "kinetic_energy": "Na 43%, Co 43%"}, {"frequency_cm-1": 140, "symmetry": "Au", "relative_intensity": null, "raman_active": false, "kinetic_energy": "Na 75%"}, {"frequency_cm-1": 141, "symmetry": "B2g", "relative_intensity": null, "raman_active": true, "kinetic_energy": "F 64%, Na 36%"}, {"frequency_cm-1": 143, "symmetry": "Ag", "relative_intensity": null, "raman_active": true, "kinetic_energy": "Na 63%, F 37%"}, {"frequency_cm-1": 154, "symmetry": "B1u (∥ c)", "relative_intensity": 19, "raman_active": false, "kinetic_energy": "F 59%, Na 38%"}, {"frequency_cm-1": 158, "symmetry": "Au", "relative_intensity": null, "raman_active": false, "kinetic_energy": "F 75%, Co 24%"}, {"frequency_cm-1": 159, "symmetry": "B2g", "relative_intensity": null, "raman_active": true, "kinetic_energy": "F 53%, Na 47%"}, {"frequency_cm-1": 167, "symmetry": "B1g", "relative_intensity": null, "raman_active": true, "kinetic_energy": "Na 52%, F 48%"}, {"frequency_cm-1": 168, "symmetry": "B3u (∥ a)", "relative_intensity": 4, "raman_active": false, "kinetic_energy": "F 45%, Co 38%, Na 17%"}, {"frequency_cm-1": 189, "symmetry": "B3u (∥ a)", "relative_intensity": 0, "raman_active": false, "kinetic_energy": "F 46%, Co 28%, Na 26%"}, {"frequency_cm-1": 190, "symmetry": "Ag", "relative_intensity": null, "raman_active": true, "kinetic_energy": "F 90%"}, {"frequency_cm-1": 200, "symmetry": "B3g", "relative_intensity": null, "raman_active": true, "kinetic_energy": "F 52%, Na 48%"}, {"frequency_cm-1": 201, "symmetry": "B1u (∥ c)", "relative_intensity": 9, "raman_active": false, "kinetic_energy": "Co 50%, F 38%"}, {"frequency_cm-1": 207, "symmetry": "B3u (∥ a)", "relative_intensity": 0, "raman_active": false, "kinetic_energy": "F 58%, Na 30%"}, {"frequency_cm-1": 212, "symmetry": "B2u (∥ b)", "relative_intensity": 15, "raman_active": false, "kinetic_energy": "F 45%, Co 44%"}, {"frequency_cm-1": 212, "symmetry": "B2g", "relative_intensity": null, "raman_active": true, "kinetic_energy": "Na 84%, F 16%"}, {"frequency_cm-1": 220, "symmetry": "B1u (∥ c)", "relative_intensity": 14, "raman_active": false, "kinetic_energy": "F 45%, Co 32%, Na 23%"}, {"frequency_cm-1": 221, "symmetry": "Ag", "relative_intensity": null, "raman_active": true, "kinetic_energy": "Na 85%, F 15%"}, {"frequency_cm-1": 227, "symmetry": "Au", "relative_intensity": null, "raman_active": false, "kinetic_energy": "Co 54%, F 45%"}, {"frequency_cm-1": 227, "symmetry": "B1g", "relative_intensity": null, "raman_active": true, "kinetic_energy": "F 65%, Na 35%"}, {"frequency_cm-1": 231, "symmetry": "B2u (∥ b)", "relative_intensity": 16, "raman_active": false, "kinetic_energy": "Co 50%, F 37%"}, {"frequency_cm-1": 235, "symmetry": "B2g", "relative_intensity": null, "raman_active": true, "kinetic_energy": "F 84%, Na 16%"}, {"frequency_cm-1": 250, "symmetry": "B1u (∥ c)", "relative_intensity": 3, "raman_active": false, "kinetic_energy": "Na 53%, F 28%, Co 19%"}, {"frequency_cm-1": 260, "symmetry": "B3u (∥ a)", "relative_intensity": 48, "raman_active": false, "kinetic_energy": "F 43%, Na 36%, Co 21%"}, {"frequency_cm-1": 260, "symmetry": "Ag", "relative_intensity": null, "raman_active": true, "kinetic_energy": "F 79%, Na 21%"}, {"frequency_cm-1": 270, "symmetry": "B3u (∥ a)", "relative_intensity": 19, "raman_active": false, "kinetic_energy": "F 58%, Na 27%"}, {"frequency_cm-1": 275, "symmetry": "B3g", "relative_intensity": null, "raman_active": true, "kinetic_energy": "F 100%"}, {"frequency_cm-1": 284, "symmetry": "B1u (∥ c)", "relative_intensity": 0, "raman_active": false, "kinetic_energy": "F 93%"}, {"frequency_cm-1": 284, "symmetry": "Ag", "relative_intensity": null, "raman_active": true, "kinetic_energy": "F 95%"}, {"frequency_cm-1": 287, "symmetry": "B2u (∥ b)", "relative_intensity": 36, "raman_active": false, "kinetic_energy": "Co 58%, F 42%", "motion": "stretches Co–F"}, {"frequency_cm-1": 289, "symmetry": "B2g", "relative_intensity": null, "raman_active": true, "kinetic_energy": "F 93%"}, {"frequency_cm-1": 297, "symmetry": "Au", "relative_intensity": null, "raman_active": false, "kinetic_energy": "Co 61%, F 35%", "motion": "stretches Co–F"}, {"frequency_cm-1": 302, "symmetry": "B2g", "relative_intensity": null, "raman_active": true, "kinetic_energy": "F 89%"}, {"frequency_cm-1": 304, "symmetry": "B1g", "relative_intensity": null, "raman_active": true, "kinetic_energy": "F 99%", "motion": "stretches Co–F"}, {"frequency_cm-1": 312, "symmetry": "B1u (∥ c)", "relative_intensity": 67, "raman_active": false, "kinetic_energy": "F 52%, Co 40%"}, {"frequency_cm-1": 312, "symmetry": "B3g", "relative_intensity": null, "raman_active": true, "kinetic_energy": "F 100%", "motion": "stretches Co–F"}, {"frequency_cm-1": 313, "symmetry": "Ag", "relative_intensity": null, "raman_active": true, "kinetic_energy": "F 99%", "motion": "stretches Co–F"}, {"frequency_cm-1": 325, "symmetry": "B1u (∥ c)", "relative_intensity": 0, "raman_active": false, "kinetic_energy": "Co 70%, F 22%", "motion": "stretches Co–F"}, {"frequency_cm-1": 327, "symmetry": "B3u (∥ a)", "relative_intensity": 0, "raman_active": false, "kinetic_energy": "Co 56%, F 40%", "motion": "stretches Co–F"}, {"frequency_cm-1": 360, "symmetry": "B3u (∥ a)", "relative_intensity": 6, "raman_active": false, "kinetic_energy": "F 51%, Co 46%"}, {"frequency_cm-1": 404, "symmetry": "Au", "relative_intensity": null, "raman_active": false, "kinetic_energy": "F 84%, Co 16%", "motion": "stretches Co–F"}, {"frequency_cm-1": 407, "symmetry": "B2u (∥ b)", "relative_intensity": 26, "raman_active": false, "kinetic_energy": "F 84%, Co 16%", "motion": "stretches Co–F"}, {"frequency_cm-1": 416, "symmetry": "B3u (∥ a)", "relative_intensity": 100, "raman_active": false, "kinetic_energy": "F 83%, Co 17%", "motion": "stretches Co–F"}, {"frequency_cm-1": 423, "symmetry": "B2u (∥ b)", "relative_intensity": 55, "raman_active": false, "kinetic_energy": "F 82%, Co 18%", "motion": "stretches Co–F"}, {"frequency_cm-1": 424, "symmetry": "B1u (∥ c)", "relative_intensity": 72, "raman_active": false, "kinetic_energy": "F 87%", "motion": "stretches Co–F"}, {"frequency_cm-1": 424, "symmetry": "Au", "relative_intensity": null, "raman_active": false, "kinetic_energy": "F 83%, Co 17%", "motion": "stretches Co–F"}, {"frequency_cm-1": 455, "symmetry": "B1g", "relative_intensity": null, "raman_active": true, "kinetic_energy": "F 95%", "motion": "stretches Co–F"}, {"frequency_cm-1": 480, "symmetry": "B2g", "relative_intensity": null, "raman_active": true, "kinetic_energy": "F 100%", "motion": "stretches Co–F"}, {"frequency_cm-1": 503, "symmetry": "B3g", "relative_intensity": null, "raman_active": true, "kinetic_energy": "F 100%", "motion": "stretches Co–F"}]}, "ground_state": {"method": "r²SCAN+U", "program": "dft", "energy_above_hull_meV_per_atom": 0, "magnetic_order": "antiferromagnetic"}, "notes_on_the_results": {"notes": ["The Born charges, as means over directions and each element's atoms, are 1.08 for Na, 2.19 for Co and −1.09 for F. A line's dipole needn't follow from the mean Born charges, since their principal values run from −1.66 to −0.73 for F."]}, "run_times": {"this_property": ["r²SCAN+U finite-difference Γ-point phonons with their ground state (20 atoms, 36 k-points, spin-polarised): 36 min on 16 vCPUs (AMD EPYC).", "r²SCAN+U single point with Berry-phase polarisation, 18 runs (20 atoms, 60 k-points, spin-polarised): 11 to 27 s each on 16 vCPUs (AMD EPYC), summing to 6.4 min.", "HSE06 single point (20 atoms, 18 k-points, spin-polarised): 5.0 min on 16 vCPUs (AMD EPYC).", "HSE06 DFPT permittivity and Born charges with their ground state (20 atoms, 18 k-points, further k-points of its own for the field's response, spin-polarised): 6.2 min on 16 vCPUs (AMD EPYC).", "Together these used 14 vCPU-hours."]}}